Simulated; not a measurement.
{"formula": "KReO4", "space_group": "I4_1/a", "property": "lattice thermal conductivity", "of": {"temperature_K": 300}, "method": {"name": "the phonons' Boltzmann equation with three-phonon, four-phonon and isotope scattering, and wave-like tunnelling between branches, on forces from r²SCAN", "program": "The DFT code, and phono3py 4.13, with our own scripts for the force constants, the four-phonon rates and the isotopes' scattering", "known_error": "In our test of r²SCAN near 300 K on 44 crystals that are bonded in three dimensions, it lay typically 13% above single crystals' measured values and 50% above polycrystals', and one in ten was off by a factor of 2. Our first tests had four-phonon rates from the quartic constants alone. With this record's method, on r²SCAN's or r²SCAN+rVV10's forces from the DFT code, 68 crystals' conductivities near 300 K lay a median of 12% above their measured values, and missed them by a factor of 1.3 on average. Most of those have no molecular ion."}, "notes": ["The conductivity is a mean over directions, for the perfect lattice as it is at 0 K, whether or not that survives to this temperature.", "The force constants were fitted to the forces in 118 randomly displaced supercells, with Born charges found by perturbation theory with r²SCAN.", "The strongest bonds set the cubic forces' share, which says little of a loosely held atom.", "The carriers' medians are weighted by the heat that each mode carries, and that of the free path needn't be the product of the other two. These medians follow whichever modes still carry the heat, so more scattering can raise them.", "Branches are counted from the lowest at each wavevector.", "The phonons' mesh has 810 wavevectors, and a listed mode's share of the heat is that of all its equivalent wavevectors together. The modes nearest Γ also stand for the longer waves that the mesh misses, so their shares, and those of the lowest frequencies, depend on the mesh. The four-phonon rates are sampled at random, so the lifetime and share of a mode that is scattered mostly that way can be far off.", "Tunnelling between branches is in the conductivity, and is left out of the shares of the heat and of the medians.", "Wavevectors q are in the reciprocal axes of the conventional cell.", "The values leave out spin–orbit coupling.", "The remaining notes are on the crystal's structure and ground state.", "The gap in r²SCAN is typically 20 to 30% too narrow, by our tests."], "values": {"conductivity_W_per_m_K": 1.0, "conductivity_by_axis_W_per_m_K": {"a": 1.0, "b": 1.0, "c": 1.1}, "isotopically_pure_conductivity_W_per_m_K": null, "conductivity_in_100_nm_grains_W_per_m_K": 0.9, "conductivity_by_axis_within_one_100_nm_grain_W_per_m_K": {"a": 0.88, "b": 0.88, "c": 0.93}, "frequency_below_which_heat_is_carried_in_100_nm_grains_cm-1": {"50%": 39, "90%": 352}, "percent_of_heat_by_the_lowest_three_branches_in_100_nm_grains": 70, "lattice_thermal_diffusivity_mm2_per_s": 0.55, "isochoric_heat_capacity_MJ_per_m3_K": 1.86, "heat_carriers": {"median_free_path_nm": 9.1, "median_speed_km_per_s": 1.5, "median_lifetime_ps": 5.6, "percent_of_heat_capacity_that_carries_half_the_heat": 1.5}, "frequency_below_which_heat_is_carried_cm-1": {"50%": 35, "90%": 344}, "percent_of_heat_by_frequency_cm-1": {"0 to 100": 80, "100 to 200": 7, "200 to 300": 0, "300 to 400": 5, "400 to 500": 0, "500 to 600": 0, "600 to 700": 0, "700 to 800": 0, "800 to 900": 0, "900 to 1000": 7}, "percent_of_heat_by_branch": {"1": 30, "2": 20, "3": 24, "4": 3, "5": 2, "6": 1, "7 to 36": 20}, "modes_that_carry_the_most_heat": [{"branch": 3, "at": "q = (1/9, 0, 0)", "equivalent_wavevectors": 4, "frequency_cm-1": 19, "speed_km_per_s": 2.9, "lifetime_ps": 22, "percent_of_heat": 4.2}, {"branch": 3, "at": "q = (1/9, 0, 1/5)", "equivalent_wavevectors": 8, "frequency_cm-1": 25, "speed_km_per_s": 2.8, "lifetime_ps": 12, "percent_of_heat": 3.7}, {"branch": 1, "at": "q = (1/9, 1/9, 0)", "equivalent_wavevectors": 4, "frequency_cm-1": 13, "speed_km_per_s": 1.7, "lifetime_ps": 47, "percent_of_heat": 2.7}, {"branch": 1, "at": "q = (1/9, 0, 1/5)", "equivalent_wavevectors": 8, "frequency_cm-1": 13, "speed_km_per_s": 1.5, "lifetime_ps": 26, "percent_of_heat": 2.3}, {"branch": 1, "at": "q = (1/9, 0, 0)", "equivalent_wavevectors": 4, "frequency_cm-1": 12, "speed_km_per_s": 1.8, "lifetime_ps": 24, "percent_of_heat": 1.8}, {"branch": 3, "at": "q = (0, 0, 1/5)", "equivalent_wavevectors": 2, "frequency_cm-1": 15, "speed_km_per_s": 2.8, "lifetime_ps": 25, "percent_of_heat": 1.8}, {"branch": 1, "at": "q = (1/9, 1/9, 1/5)", "equivalent_wavevectors": 8, "frequency_cm-1": 16, "speed_km_per_s": 1.5, "lifetime_ps": 23, "percent_of_heat": 1.7}, {"branch": 3, "at": "q = (1/9, 1/9, 1/5)", "equivalent_wavevectors": 8, "frequency_cm-1": 32, "speed_km_per_s": 2.7, "lifetime_ps": 6.8, "percent_of_heat": 1.7}], "heat_capacity_weighted_anharmonic_linewidth_percent_of_frequency": 3.6, "cubic_forces_at_classical_thermal_displacements_percent_of_harmonic": 14, "four_phonon_percent_of_heat_carrying_phonons_scattering": 16, "tunnelling_percent_of_conductivity": 16}, "structure": {"origin_choice": 2, "cell": {"a": 5.699, "c": 12.495}, "sites": [["K", "4a", 0, 0.25, 0.125], ["Re", "4b", 0, 0.25, 0.625], ["O", "16f", 0.1244, 0.0336, 0.7039]], "relaxed_in": "r²SCAN", "starting_structure": "a measured one from the Crystallography Open Database"}, "ground_state": {"method": "r²SCAN", "program": "dft", "energy_above_hull_meV_per_atom": 0, "magnetic_order": "none"}, "notes_on_the_results": {"notes": ["The isotopes' scattering is by Tamura's formula, with each atom's density of modes from our own sum over 27,777 wavevectors, in place of phono3py's widths.", "The four-phonon rates are our own sum of the golden rule. Beside the quartic constants, their amplitude has the cubic ones in second order, which cancel much of the quartic term where stiff bonds swing.", "Resonances, which the three-phonon rates already count, are subtracted from the four-phonon ones, and a rate that then falls below zero is set to zero.", "The isotopically pure conductivity isn't given, since it's sensitive to the four-phonon rates. A mode whose rate is set to zero may be left with hardly any scattering but the isotopes'.", "The conductivity would be 31% higher without four-phonon scattering, and unchanged in the relaxation-time approximation.", "Our own correction for the longest sound waves, which phono3py's mesh samples poorly, gives 9% of the conductivity.", "The grains' walls are taken to scatter every phonon. The conductivity in grains includes 0.17 W/(m K) of tunnelling, which was calculated again with the walls' scattering added to the modes' widths. The values by axis within one grain include tunnelling.", "Tunnelling isn't calculated again for the mean value without four-phonon scattering, but is held at 0.17 W/(m K).", "By the fitted force constants, the lowest optical mode at Γ is 56 cm⁻¹, moving the atoms mostly along c, with 75% of its kinetic energy on Re and 19% on O; and the lowest mode of the waves that double the cell, at the zone-boundary point q = (0, 0, 1), is 40 cm⁻¹, moving the atoms mostly perpendicular to c, with 62% of its kinetic energy on Re, 27% on O and 10% on K. A mode can be low because its atoms are heavy, so these shares needn't show which atom is held most loosely.", "A separate calculation of its harmonic spectrum, by frozen waves, found no imaginary mode at its own wavevectors.", "The remaining notes are on the crystal's structure and ground state.", "An estimate puts this formula's other structure higher. It rests on a stored DFT result in the DFT code's r²SCAN+rVV10, shifted by a fit to the scale of the DFT code's r²SCAN. Only the shift depends on a structure that a learned potential relaxed."]}, "run_times": {"this_property": ["Drawing of randomly displaced supercells: 2 s on 4 vCPUs (AMD EPYC).", "r²SCAN single point, 56 runs: from 8 s (36 atoms, 18 k-points) to 13 s (48 atoms, 2×2×2 k-mesh) on 16 vCPUs (AMD EPYC), summing to 9.5 min.", "r²SCAN single point, 66 runs: from 9 s (36 atoms, 4 k-points) to 24 s (60 atoms, 4 k-points) on 4 vCPUs (AMD EPYC), summing to 20 min.", "r²SCAN DFPT permittivity and Born charges with their ground state (12 atoms, 4×4×4 k-mesh, further k-points of its own for the field's response): 8 s on 16 vCPUs (AMD EPYC).", "phono3py and our own script, phonon Boltzmann transport with three-phonon scattering and randomly sampled four-phonon processes, after a fit of force constants to given forces (12 atoms, 810 three-phonon q-points): 11 min on 16 vCPUs (Intel Xeon).", "Together these used 6.9 vCPU-hours."]}}